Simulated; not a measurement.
{"formula": "Hf4CoNiP2", "space_group": "Pm", "property": "relaxed structure and formation energy", "method": {"name": "r²SCAN", "program": "dft", "known_error": "On magnetic metals in our tests, it missed measured formation enthalpies by 0.08 eV per atom and volumes by 2% on average. Its competing phases and elements may have used any of our builds. Put on one zero, their energies agreed within 0.13 meV per atom in nine of ten, but about one magnetic run in fifty ended in another state."}, "notes": ["A learned potential took the relaxation's first steps, and DFT finished it. No distortion of lower symmetry was looked for, except any that an order of spins or orbitals brings, so the crystal may be unstable against one.", "The values with spin–orbit coupling rest on a further run, with no atom moved and the spins started along c. All the others leave it out.", "The hull is built from a list of measured and predicted phases of these elements, in the same method. Most of those were relaxed by a learned potential and then loosely by DFT, which in a few left the potential's cell as it was.", "In our tests the cohesive energies of 22 transition metals missed by 0.4 eV per atom on average, and a compound carries its elements' errors in proportion.", "The states at the Fermi level are averaged over about 0.1 eV.", "A label such as Hf1 counts that element's sites, in the structure's order.", "Our list of phases has no other structure of this formula, so none was compared.", "r²SCAN puts the magnetic metals Cr, Fe and Co too low in energy beside many of their compounds, so one that has been made can seem unstable, most of all where that element is among its competing phases. In our tests, the formation energies of CoSb, Co₂P, Zr₂Co, HfCo₂, FeGe, FeSi and Cr₃Si lay about 0.1 to 0.2 eV per atom above measured ones, but those of Pt's alloys with Cr or Fe (CrPt₃, FePt, FePt₃ and Fe₃Pt) lay about as far below."], "caution": "Some of these results are doubtful; see the notes after them.", "structure": {"cell": {"a": 5.156, "b": 3.575, "c": 7.394, "beta": 109.28}, "sites": [["Hf", "1a", 0, 0, 0], ["Hf", "1a", 0.4876, 0, 0.4969], ["Hf", "1b", 0.0687, 0.5, 0.6513], ["Hf", "1b", 0.5526, 0.5, 0.1363], ["Co", "1a", 0.4172, 0, 0.8663], ["Ni", "1b", 0.1333, 0.5, 0.2827], ["P", "1a", 0.9171, 0, 0.3621], ["P", "1b", 0.6375, 0.5, 0.782]], "relaxed_in": "r²SCAN", "before_relaxation": {"source": "a calculated one from the Open Quantum Materials Database", "space_group": "Pm", "cell": {"a": 5.177, "b": 3.595, "c": 7.378, "beta": 109.71}, "sites": [["Hf", "1a", 0, 0, 0], ["Hf", "1a", 0.4895, 0, 0.4972], ["Hf", "1b", 0.0676, 0.5, 0.6527], ["Hf", "1b", 0.5512, 0.5, 0.1355], ["Co", "1a", 0.4192, 0, 0.8658], ["Ni", "1b", 0.1327, 0.5, 0.2824], ["P", "1a", 0.9159, 0, 0.3627], ["P", "1b", 0.6383, 0.5, 0.782]]}}, "values": {"formation_energy_eV_per_atom": -0.984, "energy_above_hull_meV_per_atom": 8, "cohesive_energy_eV_per_atom": 6.18, "band_gap_eV": 0.0, "states_at_fermi_level_per_eV_per_atom": 0.52, "unenhanced_sommerfeld_coefficient_mJ_per_K2_per_mol_of_atoms": 1.23, "density_g_per_cm3": 11.53, "volume_Å3_per_atom": 16.08, "magnetic_order": "antiferromagnetic", "kind_of_order_is_decided_in_this_method": true, "net_moment_μB_per_formula_unit": 0.0, "formation_energy_with_spin_orbit_eV_per_atom": -0.987, "band_gap_with_spin_orbit_eV": 0.0, "states_at_fermi_level_with_spin_orbit_per_eV_per_atom": 0.53, "dimensions_of_bonding": 3, "is_polar": true, "nearest_neighbours_Å": {"Ni–P": 2.28, "Co–P": 2.31, "Hf–Co": 2.6, "Hf–Ni": 2.66}, "neighbours": {"Hf1": "2 Co at 2.65 and 2.84 Å, 2 Ni at 2.66 Å, 3 P (2 at 2.70 and 1 at 2.85 Å) and 8 Hf at 3.23 to 3.57 Å", "Hf2": "2 Ni at 2.67 Å, 4 P (2 at 2.68, 1 at 2.71 and 1 at 2.78 Å), 1 Co at 2.87 Å and 8 Hf at 3.28 to 3.57 Å", "Hf3": "2 Co at 2.66 Å, 4 P (3 at 2.70 and 1 at 2.77 Å), 1 Ni at 2.85 Å and 9 Hf at 3.25 to 3.63 Å", "Hf4": "2 Co at 2.60 Å, 2 Ni at 2.72 and 2.83 Å, 3 P (2 at 2.73 and 1 at 2.79 Å) and 9 Hf at 3.23 to 3.63 Å", "Co": "2 P at 2.31 Å (101° apart) and 7 Hf at 2.60 to 2.87 Å", "Ni": "2 P at 2.28 Å (103° apart) and 7 Hf at 2.66 to 2.85 Å", "P1": "2 Ni at 2.28 Å (103° apart) and 7 Hf at 2.70 to 2.85 Å", "P2": "2 Co at 2.31 Å (101° apart) and 7 Hf at 2.68 to 2.79 Å"}, "shortest_distances_of_other_pairs_Å": {"Co–Co": 3.57, "Ni–Ni": 3.57}, "lowest_mixture_of_other_formulas": [{"formula": "Hf2NiP", "space_group": "P2_1/m", "share_of_atoms": 0.5, "formation_energy_eV_per_atom": -1.039, "structure_is_from": "the Materials Project"}, {"formula": "Hf5CoP3", "space_group": "Pnma", "share_of_atoms": 0.281, "formation_energy_eV_per_atom": -1.133, "structure_is_from": "the Materials Project"}, {"formula": "HfCo", "space_group": "Pm-3m", "share_of_atoms": 0.125, "formation_energy_eV_per_atom": -0.412, "structure_is_from": "the Materials Project"}, {"formula": "HfCoP", "space_group": "Pnma", "share_of_atoms": 0.094, "formation_energy_eV_per_atom": -1.098, "structure_is_from": "the Materials Project"}], "energy_above_that_mixture_meV_per_atom": 8}, "notes_on_the_results": {"notes": ["Through their 3 P, Hf1 and Hf4 each share edges with 3 Hf, and corners with 12 Hf (Hf–P–Hf 74 to 152°). Through their 4 P, Hf2 and Hf3 each share edges with 5 Hf, and corners with 14 Hf (Hf–P–Hf 74 to 152°). That count leaves out Co and Ni.", "The formation energy is relative to hcp Hf, ferromagnetic fcc Co (lower in r²SCAN than its usual form), ferromagnetic fcc Ni and black P (measured enthalpies usually start from red P or else from white P, which lies higher).", "DFT often gives a metal weak moments that the real one lacks, so this one's may not be real."]}, "run_times": {"relaxation_and_ground_state": ["The learned potential PET-OMat, first guess at the structure, which DFT may not use (8 atoms): 7 s on 4 vCPUs (AMD EPYC).", "r²SCAN single point, 10 runs (8 atoms): from 19 s (240 k-points, light settings) to 59 s (240 k-points, spin-polarised, light settings) on 4 vCPUs (AMD EPYC), summing to 4.9 min.", "r²SCAN single point, 11 runs: from 19 s (8 atoms, 672 k-points) to 69 s (32 atoms, 72 k-points, spin-polarised, light settings) on 16 vCPUs (AMD EPYC), summing to 7.3 min.", "r²SCAN relaxation, 3 runs (5 steps): from 15 s (8 atoms, 288 k-points) to 1.8 min (16 atoms, 144 k-points, spin-polarised) on 16 vCPUs (AMD EPYC), summing to 2.4 min.", "r²SCAN single point with band energies (16 atoms, 384 k-points, bands at 298 k-points, spin-polarised): 3.7 min on 16 vCPUs (AMD EPYC).", "r²SCAN single point with density of states (16 atoms, 72 k-points, 576-point k-mesh for the density of states, spin-polarised): 65 s on 16 vCPUs (AMD EPYC).", "r²SCAN+SOC single point with density of states (16 atoms, 72 k-points, 576-point k-mesh for the density of states): 3.3 min on 16 vCPUs (AMD EPYC).", "Together these used 5.1 vCPU-hours."]}}